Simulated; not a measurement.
{"formula": "CaRuRh2Ga4", "space_group": "R-3m", "property": "optical response and colour of a metal", "method": {"name": "r²SCAN", "program": "dft", "known_error": "In our tests on 21 metals, its reflectance near 633 nm missed the measured one by 4 percentage points in the median, but by 19 to 28 in copper, TiN and AuAl₂, and in an earlier test by 38 in VN."}, "notes": ["The spectrum is that of independent particles, without local fields or spin–orbit coupling. The free electrons' damping isn't calculated, but taken as 0.1 eV. The transitions between bands are smeared by 0.1 eV, and their lifetimes, which would smooth peaks and dips, are left out.", "A reflectance is a flat surface's at normal incidence, and the colour is that of its mirror reflection in daylight. They and ε are means over polarisations. The film is free-standing and has that mean ε, and the sunlight is AM1.5G. The sphere is far smaller than the wavelength, and a value for a range is a mean over photon energy. The dip is the lowest clear local minimum from 390 to 750 nm, and its place is only rough.", "The lowest plasmon is taken as the first energy at which ε₁ rises through zero with an ε₂ under 2, or under 5 if that zero is sharp. The strongest peak of energy loss can lie far higher. Over 8 eV ε₁ often grazes zero, so the plasmon can be many eV wide, and another zero could have counted. Its energy hasn't been tested against measurement."], "values": {"unscreened_plasma_energy_of_free_electrons_eV": 3.75, "least_unscreened_plasma_energy_over_polarisations_eV": 1.35, "polarisation_of_plasmon_and_onset": "across c", "lowest_plasmon_eV": 17.0, "interband_onset_eV": null, "reflectance_percent": {"450 nm": 44, "550 nm": 54, "633 nm": 50, "650 nm": 51}, "permittivity_at_633_nm": {"ε1": 2.8, "ε2": 18}, "dip_in_reflectance": {"wavelength_nm": 440, "reflectance_percent": 43}, "interband_ε2": {"0.5 eV": 22, "0.75 eV": 33, "1 eV": 21, "1.25 eV": 22, "1.5 eV": 22, "2 eV": 18, "3 eV": 13, "5 eV": 5.4}, "colour_CIELAB": {"L*": 78, "a*": -5, "b*": 6, "C*": 8}, "sunlight_absorbed_by_an_opaque_piece_percent": 47, "daylight_through_a_10_nm_film_percent": 24, "width_of_hyperbolic_range_eV": 0.13, "absorption_of_a_small_sphere_in_water_um2_per_um3": {"400 to 700 nm": 16, "700 to 1350 nm": 5.1}, "mean_interband_ε2_from_800_to_2500_nm": 25}, "structure": {"cell": {"a": 4.172, "c": 26.767}, "sites": [["Ca", "3a", 0, 0, 0], ["Ru", "3b", 0, 0, 0.5], ["Rh", "6c", 0, 0, 0.2361], ["Ga", "6c", 0, 0, 0.1337], ["Ga", "6c", 0, 0, 0.4054]], "relaxed_in": "r²SCAN", "starting_structure": "a calculated one from the Alexandria database"}, "ground_state": {"method": "r²SCAN", "program": "dft", "energy_above_hull_meV_per_atom": 46, "magnetic_order": "none"}, "notes_on_the_results": {"notes": ["The free electrons' plasma energy is 3.75 eV (4.5 across c and 1.4 along c). The plasmon is given for light polarised across c, where the crystal conducts best. That polarisation's ε₁ first rises through zero at 1.11 eV, but with an ε₂ of 21 that is too damped to count as a plasmon. The lowest zero that is sharp, or has little loss, is the plasmon at 17.00 eV.", "Up to 8 eV, the mean ε₂ of the transitions between bands has local peaks of 35 at 0.8 eV, 25 at 1.4 eV and 8.5 at 7.6 eV. For light polarised across c, the ε₂ of the transitions between bands is already over 1 at 0.3 eV, the lowest energy that is looked at, so no onset is given. A clear window, in which it stays under 1 just above the plasmon, is looked for only where the plasmon lies under 5 eV.", "At 633 nm, by axis, ε is −0.65 + 20i across c and 9.8 + 14i along c. Depending on the polarisation, it reflects 54% across c and 43% along c, a contrast of 11 points.", "Between 0.5 and 5 eV, a small sphere of it in water absorbs with its most prominent peak at 4.76 eV, where its cross-section for each volume is 58 μm² per μm³ and ε is 0.27 + 5.4i for the polarisation that absorbs most. The sphere's plasmon needs ε₁ near −3.5 and a small ε₂.", "From 0.3 eV, the lowest energy that is looked at, to 0.43 eV the crystal is hyperbolic: ε₁ is negative for one polarisation and positive for another, and in both larger in size than ε₂. The loss matters least at 0.32 eV, where ε is −126 + 64i across c and 15 + 7.4i along c. Its upper end is set by the negative ε₁, and just beyond it ε is −44 + 45i across c."]}, "run_times": {"this_property": ["r²SCAN single point with independent-particle optics (8 atoms, 512 k-points, 118 bands, k·p interpolation between the k-points): 79 s on 4 vCPUs (AMD EPYC)."]}}